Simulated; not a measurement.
{"formula": "InAl7N8", "space_group": "Cm", "property": "a dopant's or impurity's charge states, levels and formation energy", "of": {"defect": "Ir on In's site"}, "series": ["Guests on In's site in InAl7N8 (Cm)", "Ir on In's site in different crystals"], "results": {"r²SCAN": {"method": {"name": "r²SCAN supercell at one k-point, searched from several starting structures in PBEsol, corrected for its size, and set against HSE06's band edges, with the energies of the states that are stable or nearly so from a larger supercell of 128 atoms", "program": "VASP 6.6.1 for the supercells and the alignment of the band edges, and our DFT code for the host's permittivities, gap in HSE06 and competing phases, with our own scripts for the search, the relaxations and the size correction", "known_error": "As it's run here, against 33 measured levels of 4d and 5d metals on a site (21 in Si or Ge), this method was 0.18 eV off on average, or 14% of the gap (35% at worst), and mostly too high, where guessing mid-gap is 26% off. Any that it didn't find in the gap (5) count as at its edge. That passed our mark. The tests of the method as it's run here weren't blind: the calculation, and our rules for which values count, were refined after results on those cases had been seen, though nothing was fitted to them. Formation energies were checked only for 8 interstitial 3d metals in Si, and were 0.43 eV (16%) from measured ones on average, and mostly too low.", "formation_energies": "They are VASP's, all lowered by 0.04 eV, which is our DFT code's difference from it on single points at a charge of +1, each with its own elements. That is because VASP's PAW files here are lighter."}, "values": {"host_band_gap_in_HSE06_eV": 4.53, "stable_charges": [2, 1, 0, -1, -2], "transition_levels": [{"charges": "+2/+1", "above_valence_band_eV": 1.72, "below_conduction_band_eV": 2.82}, {"charges": "+1/0", "above_valence_band_eV": 2.44, "below_conduction_band_eV": 2.09}, {"charges": "0/-1", "above_valence_band_eV": 3.1, "below_conduction_band_eV": 1.44}, {"charges": "-1/-2", "above_valence_band_eV": 4.1, "below_conduction_band_eV": 0.43}], "formation_energy_with_fermi_level_at_valence_band_top_eV": {"+4": 2.05, "+3": 1.26, "+2": 1.11, "+1": 2.83, "0": 5.27, "-1": 8.37, "-2": 12.47, "-3": 17.37}, "formation_energy_with_fermi_level_in_mid_gap_eV": 5.09, "growth_for_these_energies": {"chemical_potentials_from_elements_at_0_K_eV": {"Ir": -1.17, "In": 0.0}, "in_equilibrium_with": ["the phases into which the crystal would decompose, in its place", "elemental In", "solid InN from the Materials Project", "solid Ir₂In₉ (structure by analogy)"]}, "unpaired_electrons": {"+2": 0, "+1": 1, "0": 2, "-1": 3, "-2": 2}}, "bader_charges": {"method": "Bader's partition of r²SCAN's density in our DFT code, on VASP's structures and spins, in units of e. They are usually much smaller than formal charges.", "by_the_cell's_charge": {"+2": {"guest": 1.28, "atom_that_it_replaces": 1.54, "nearest_neighbours": [{"element": "N", "count": 4, "mean_charge": -1.84, "in_the_perfect_crystal": -2.27}]}, "+1": {"guest": 1.04, "atom_that_it_replaces": 1.54, "nearest_neighbours": [{"element": "N", "count": 4, "mean_charge": -1.97, "in_the_perfect_crystal": -2.27}]}, "0": {"guest": 0.76, "atom_that_it_replaces": 1.54, "nearest_neighbours": [{"element": "N", "count": 4, "mean_charge": -2.08, "in_the_perfect_crystal": -2.27}]}, "−1": {"guest": 0.44, "atom_that_it_replaces": 1.54, "nearest_neighbours": [{"element": "N", "count": 4, "mean_charge": -2.18, "in_the_perfect_crystal": -2.27}]}, "−2": {"guest": -0.06, "atom_that_it_replaces": 1.54, "nearest_neighbours": [{"element": "N", "count": 4, "mean_charge": -2.24, "in_the_perfect_crystal": -2.27}]}}}, "second_code": {"method": "Our DFT code repeated the stable states in r²SCAN as single points on VASP's structures and spins, with its own PAW files and its own energies of the elements. It then searched each for a lower electronic state, with the spin free and the atoms held. The structures, the band edges, any change in a larger supercell and any hydrogen-like estimate are taken from the first calculation, so those aren't checked.", "levels_above_valence_band": {"(+2/+1)": {"VASP_eV": 1.72, "dft_eV": 1.79, "difference_as_percent_of_the_gap": 1.7}, "(+1/0)": {"VASP_eV": 2.44, "dft_eV": 2.48, "difference_as_percent_of_the_gap": 0.8}, "(0/−1)": {"VASP_eV": 3.1, "dft_eV": 3.12, "difference_as_percent_of_the_gap": 0.6}, "(−1/−2)": {"VASP_eV": 4.1, "dft_eV": 4.12, "difference_as_percent_of_the_gap": 0.4}}, "formation_energy_from_the_elements_in_mid_gap": {"VASP_eV": 3.96, "dft_eV": 3.92, "difference_as_percent": -1.0}, "search_by_charge": {"+2": "It found no state more than 0.05 eV lower.", "+1": "It found no state more than 0.05 eV lower.", "0": "It found no state more than 0.05 eV lower.", "−1": "It found no state more than 0.05 eV lower.", "−2": "It found no state more than 0.05 eV lower."}}, "g0w0": {"method": "Our DFT code ran G₀W₀ from r²SCAN, without spin–orbit coupling, on the host's own cell, with a k-mesh of 3×3×3, and on the defect's closed shells, with the supercell's 64 sites and one k-point. A closed shell's quasiparticle gives the level with the atoms held, and our own code corrects that for the cell's size, taking its charge as a point. VASP's energy of the relaxation that follows is added where an electron leaves, and subtracted where one arrives. A level that takes several electrons at once is the mean of its steps. These levels weren't converged in the cell's size or checked against measurements, and a d or f level can depend strongly on the functional from which G₀W₀ starts.", "host's_gap_eV": 5.17, "levels": {"(+2/+1)": {"r²SCAN's_level_as_percent_of_HSE06's_gap": 38, "G₀W₀'s_level_above_its_valence_band_eV": 1.78, "as_percent_of_its_gap": 34, "steps": [{"from_charge": 2, "to_charge": 1, "G₀W₀'s_level_with_the_atoms_held_eV": 2.38, "r²SCAN's_relaxation_energy_eV": 0.63, "change_in_a_larger_supercell_eV": 0.03}]}}}}, "HSE06": {"method": {"name": "HSE06 supercell at one k-point, with the atoms relaxed from where r²SCAN left them after a search in PBEsol, and corrected for its size, with r²SCAN's changes of energy in a larger supercell of 128 atoms", "program": "Our DFT code, after the semilocal runs in VASP 6.6.1, with our own scripts for the search, the relaxations and the size correction", "known_error": "As it's run here, against 33 measured levels of 4d and 5d metals on a site (21 in Si or Ge), this method was 0.12 eV off on average, or 10% of the gap (32% at worst), and mostly too high, where guessing mid-gap is 26% off. Any that it didn't find in the gap (6) count as at its edge. That passed our mark. The tests of the method as it's run here weren't blind: the calculation, and our rules for which values count, were refined after results on those cases had been seen, though nothing was fitted to them."}, "values": {"host_band_gap_eV": 4.54, "stable_charges": [2, 1, 0, -1, -2], "transition_levels": [{"charges": "+2/+1", "above_valence_band_eV": 1.6, "below_conduction_band_eV": 2.94}, {"charges": "+1/0", "above_valence_band_eV": 2.31, "below_conduction_band_eV": 2.23}, {"charges": "0/-1", "above_valence_band_eV": 3.0, "below_conduction_band_eV": 1.54}, {"charges": "-1/-2", "above_valence_band_eV": 4.13, "below_conduction_band_eV": 0.41}]}}, "DD-RSH-CAM": {"method": {"name": "DD-RSH-CAM supercell at one k-point, with the atoms relaxed from where r²SCAN left them after a search in PBEsol, and corrected for its size, with r²SCAN's changes of energy in a larger supercell of 128 atoms", "program": "Our DFT code, after the semilocal runs in VASP 6.6.1, with our own scripts for the search, the relaxations and the size correction", "known_error": "As it's run here, against 31 measured levels of 4d and 5d metals on a site (21 in Si or Ge), this method was 0.17 eV off on average, or 13% of the gap (32% at worst), and mostly too high, where guessing mid-gap is 25% off. Any that it didn't find in the gap (6) count as at its edge. That passed our mark. It gave no value for 2 more. The tests of the method as it's run here weren't blind: the calculation, and our rules for which values count, were refined after results on those cases had been seen, though nothing was fitted to them."}, "values": {"host_band_gap_eV": 5.22, "stable_charges": [2, 1, 0, -1, -2], "transition_levels": [{"charges": "+2/+1", "above_valence_band_eV": 2.04, "below_conduction_band_eV": 3.18}, {"charges": "+1/0", "above_valence_band_eV": 2.72, "below_conduction_band_eV": 2.5}, {"charges": "0/-1", "above_valence_band_eV": 3.39, "below_conduction_band_eV": 1.83}, {"charges": "-1/-2", "above_valence_band_eV": 4.82, "below_conduction_band_eV": 0.4}], "capture_of_a_carrier": {"charge_before": 0, "captures": "hole", "zero_phonon_line_eV": 2.72, "relaxation_energy_eV": 0.68, "mean_phonon_energy_meV": 81, "huang_rhys_factor": 8.4, "classical_barrier_to_nonradiative_capture_eV": 1.52, "emission_peak_if_radiative_eV": 2.03, "emission_width_at_300_K_eV": 0.58}}}}, "formation_energy_from_the_elements_in_mid_gap": {"about": "The guest comes from its element at 0 K, and any atom that it replaces returns to its own, so no compound limits their chemical potentials. The Fermi level is in the middle of HSE06's gap, and each method has its own lowest charge there. The elements have r²SCAN's structures and magnetic orders in each method, but for weak moments and moves worth under 0.05 eV, and any change that r²SCAN found in a larger supercell is added in each. Unless it's noted otherwise, the r²SCAN and rev-vdW-DF2 values are VASP's, shifted by our DFT code's difference from it on single points in r²SCAN. The HSE06 value comes from the same code and supercells as its levels, with no dispersion forces. The rev-vdW-DF2 value comes from single points in VASP on r²SCAN's structures and spins, at each charge within 0.5 eV of the lowest in r²SCAN. HSE06's and rev-vdW-DF2's formation energies haven't been checked against measurements. HSE06's value rests on elemental Ir, and a hybrid is poorly suited to a metal with partly filled d bands.", "r²SCAN": {"program": "VASP, shifted towards our DFT code", "charge": 1, "energy_eV": 3.92}, "HSE06": {"program": "our DFT code", "charge": 1, "energy_eV": 3.76, "by_charge_with_fermi_level_at_valence_band_top_eV": {"+2": -0.11, "+1": 1.49, "0": 3.8, "−1": 6.8, "−2": 10.93}}, "rev-vdW-DF2": {"program": "VASP, shifted towards our DFT code", "charge": 1, "energy_eV": 3.72}, "agreement": {"on_the_sign": "they agree", "spread_eV": 0.2, "spread_as_percent_of_the_mean_size": 5}}, "explaining_quantities": {"about": "These are for the first supercell, and the charges that came out stable, except those whose energy is only an estimate. Each functional relaxes from the last one's structure, and stops once it's predicted to gain under 8 meV more (16 in r²SCAN, after its first step), so distances may be a few hundredths of an Å off its own minimum, or still the last one's. One k-point can split bonds that should be equal, by as much as 6% for a soft centre in a narrow gap, and so a splitting of that size doesn't show a real distortion. A guest's move off its site may be false too. Orbitals are Kohn–Sham ones at the supercell's one k-point, which misses the band edges, and count from that functional's own valence-band top with no correction for the cell's charge, so they aren't transition levels. The nearest atoms needn't all be bonded.", "host_band_edges_on_r²SCAN's_structure_with_the_mean_potentials_aligned": {"r²SCAN": {"valence_band_top_eV": 0.0, "conduction_band_bottom_eV": 3.81}, "HSE06": {"valence_band_top_eV": -0.63, "conduction_band_bottom_eV": 3.9}}, "host_static_permittivity_in_r²SCAN_principal_values": [8.3, 8.3, 9.5], "r²SCAN": {"moments_and_shares": "within VASP's atomic spheres", "nearest_atoms_of_the_replaced_atom_Å": {"N": [2.08, 2.08, 2.09, 2.11]}, "by_charge": {"+2": {"nearest_atoms_Å": {"N": [1.93, 1.93, 1.93, 2.01]}, "guest_off_its_site_Å": 0.12, "largest_move_of_a_host_atom_Å": 0.22, "the_cell's_moment_μB": 0, "highest_filled_orbital": {"eV": 0.21, "percent_on_the_guest": 48}, "lowest_empty_orbital": {"eV": 1.86, "percent_on_the_guest": 59}}, "+1": {"nearest_atoms_Å": {"N": [1.97, 2.01, 2.01, 2.06]}, "guest_off_its_site_Å": 0.17, "largest_move_of_a_host_atom_Å": 0.2, "the_cell's_moment_μB": 1, "moment_on_the_guest_μB": 0.54, "highest_filled_orbital": {"eV": 1.5, "percent_on_the_guest": 58}, "lowest_empty_orbital": {"eV": 2.21, "percent_on_the_guest": 59}}, "0": {"nearest_atoms_Å": {"N": [2.02, 2.04, 2.1, 2.12]}, "guest_off_its_site_Å": 0.12, "largest_move_of_a_host_atom_Å": 0.11, "the_cell's_moment_μB": 2, "moment_on_the_guest_μB": 1.08, "highest_filled_orbital": {"eV": 1.87, "percent_on_the_guest": 57}, "lowest_empty_orbital": {"eV": 2.47, "percent_on_the_guest": 64}}, "-1": {"nearest_atoms_Å": {"N": [2.08, 2.13, 2.16, 2.16]}, "guest_off_its_site_Å": 0.2, "largest_move_of_a_host_atom_Å": 0.15, "the_cell's_moment_μB": 3, "moment_on_the_guest_μB": 1.7, "highest_filled_orbital": {"eV": 1.91, "percent_on_the_guest": 60}, "lowest_empty_orbital": {"eV": 3.33, "percent_on_the_guest": 71}}, "-2": {"nearest_atoms_Å": {"N": [2.02, 2.24, 2.24, 2.27]}, "guest_off_its_site_Å": 0.48, "largest_move_of_a_host_atom_Å": 0.39, "the_cell's_moment_μB": 2, "moment_on_the_guest_μB": 1.14, "highest_filled_orbital": {"eV": 2.29, "percent_on_the_guest": 60}, "lowest_empty_orbital": {"eV": 3.59, "percent_on_the_guest": 71}}}}, "HSE06": {"moments_and_shares": "Hirshfeld's and Voronoi's, in our DFT code", "nearest_atoms_of_the_replaced_atom_Å": {"N": [2.08, 2.08, 2.08, 2.11]}, "by_charge": {"+2": {"nearest_atoms_Å": {"N": [1.9, 1.91, 1.91, 1.99]}, "guest_off_its_site_Å": 0.12, "largest_move_of_a_host_atom_Å": 0.24, "the_cell's_moment_μB": 0, "highest_filled_orbital": {"eV": 0.16, "percent_on_the_guest": 31}, "lowest_empty_orbital": {"eV": 2.91, "percent_on_the_guest": 41}}, "+1": {"nearest_atoms_Å": {"N": [1.95, 1.98, 1.98, 2.03]}, "guest_off_its_site_Å": 0.17, "largest_move_of_a_host_atom_Å": 0.22, "the_cell's_moment_μB": 1, "moment_on_the_guest_μB": 0.56, "highest_filled_orbital": {"eV": 1.54, "percent_on_the_guest": 40}, "lowest_empty_orbital": {"eV": 3.23, "percent_on_the_guest": 42}}, "0": {"nearest_atoms_Å": {"N": [2.0, 2.02, 2.06, 2.09]}, "guest_off_its_site_Å": 0.1, "largest_move_of_a_host_atom_Å": 0.14, "the_cell's_moment_μB": 2, "moment_on_the_guest_μB": 1.16, "highest_filled_orbital": {"eV": 2.03, "percent_on_the_guest": 41}, "lowest_empty_orbital": {"eV": 3.64, "percent_on_the_guest": 46}}, "-1": {"nearest_atoms_Å": {"N": [2.07, 2.1, 2.14, 2.14]}, "guest_off_its_site_Å": 0.18, "largest_move_of_a_host_atom_Å": 0.13, "the_cell's_moment_μB": 3, "moment_on_the_guest_μB": 1.84, "highest_filled_orbital": {"eV": 2.1, "percent_on_the_guest": 42}, "lowest_empty_orbital": {"eV": 4.52, "percent_on_the_guest": 49}}, "-2": {"nearest_atoms_Å": {"N": [2.01, 2.22, 2.22, 2.25]}, "guest_off_its_site_Å": 0.47, "largest_move_of_a_host_atom_Å": 0.37, "the_cell's_moment_μB": 2, "moment_on_the_guest_μB": 1.23, "highest_filled_orbital": {"eV": 2.55, "percent_on_the_guest": 50}, "lowest_empty_orbital": {"eV": 4.75, "percent_on_the_guest": 50}}}}, "DD-RSH-CAM": {"moments_and_shares": "Hirshfeld's and Voronoi's, in our DFT code", "nearest_atoms_of_the_replaced_atom_Å": {"N": [2.08, 2.08, 2.08, 2.11]}, "by_charge": {"+2": {"nearest_atoms_Å": {"N": [1.9, 1.9, 1.9, 1.98]}, "guest_off_its_site_Å": 0.1, "largest_move_of_a_host_atom_Å": 0.23, "the_cell's_moment_μB": 0, "highest_filled_orbital": {"eV": 0.04, "percent_on_the_guest": 25}, "lowest_empty_orbital": {"eV": 3.85, "percent_on_the_guest": 40}}, "+1": {"nearest_atoms_Å": {"N": [1.96, 1.98, 1.98, 2.02]}, "guest_off_its_site_Å": 0.14, "largest_move_of_a_host_atom_Å": 0.22, "the_cell's_moment_μB": 1, "moment_on_the_guest_μB": 0.59, "highest_filled_orbital": {"eV": 1.49, "percent_on_the_guest": 38}, "lowest_empty_orbital": {"eV": 4.14, "percent_on_the_guest": 42}}, "0": {"nearest_atoms_Å": {"N": [2.02, 2.02, 2.06, 2.1]}, "guest_off_its_site_Å": 0.08, "largest_move_of_a_host_atom_Å": 0.14, "the_cell's_moment_μB": 2, "moment_on_the_guest_μB": 1.23, "highest_filled_orbital": {"eV": 1.87, "percent_on_the_guest": 38}, "lowest_empty_orbital": {"eV": 4.46, "percent_on_the_guest": 46}}, "-1": {"nearest_atoms_Å": {"N": [2.1, 2.11, 2.14, 2.14]}, "guest_off_its_site_Å": 0.13, "largest_move_of_a_host_atom_Å": 0.12, "the_cell's_moment_μB": 3, "moment_on_the_guest_μB": 1.96, "highest_filled_orbital": {"eV": 1.95, "percent_on_the_guest": 39}, "lowest_empty_orbital": {"eV": 5.55, "percent_on_the_guest": 47}}, "-2": {"nearest_atoms_Å": {"N": [2.01, 2.24, 2.24, 2.27]}, "guest_off_its_site_Å": 0.46, "largest_move_of_a_host_atom_Å": 0.36, "the_cell's_moment_μB": 2, "moment_on_the_guest_μB": 1.34, "highest_filled_orbital": {"eV": 2.64, "percent_on_the_guest": 50}, "lowest_empty_orbital": {"eV": 5.83, "percent_on_the_guest": 48}}}}}, "structure": {"host": {"relaxed_in": "r²SCAN", "relaxed_by": "our DFT code", "cell": {"a": 10.17, "b": 6.315, "c": 7.464, "beta": 132.77}, "sites": [["In", "2a", 0, 0, 0], ["Al", "2a", 0.0872, 0, 0.6678], ["Al", "2a", 0.5008, 0, 0.0076], ["Al", "2a", 0.5767, 0, 0.6676], ["Al", "4b", 0.2497, 0.2528, 0.5039], ["Al", "4b", 0.3373, 0.2498, 0.1753], ["N", "2a", 0.2086, 0, 0.0022], ["N", "2a", 0.277, 0, 0.6695], ["N", "2a", 0.6919, 0, 0.0059], ["N", "2a", 0.7506, 0, 0.6437], ["N", "4b", 0.0273, 0.2674, 0.1858], ["N", "4b", 0.439, 0.2528, 0.5054]], "starting_structure": "an ordered model of a disordered alloy, made by putting other elements into a structure from the Materials Project or the Crystallography Open Database and relaxing it with the learned potential PET-OMat"}, "defect_in_r²SCAN": {"supercell_vectors_Å": [[-5.07, 6.315, 5.478], [5.07, 6.315, -5.478], [-5.1, 6.315, -5.481]], "the_16_nearest_atoms_from_the_guest_by_charge_Å": {"+2": [["N", -0.57, 0.0, -1.84], ["N", -0.51, -1.6, 0.96], ["N", -0.51, 1.6, 0.96], ["N", 2.01, 0.0, 0.03], ["N", -3.04, 0.0, 0.03], ["Al", -2.48, 1.58, 0.96], ["Al", -2.48, -1.58, 0.96], ["Al", -2.56, 0.0, -1.82], ["Al", 0.12, -1.61, -2.72], ["Al", 0.12, 1.61, -2.72], ["Al", 0.13, -3.19, 0.0], ["Al", 0.13, 3.19, 0.0], ["Al", 0.13, 1.57, 2.8], ["Al", 0.13, -1.57, 2.8], ["Al", 2.61, -1.6, 0.97], ["Al", 2.61, 1.61, 0.97]], "+1": [["N", -0.57, 0.0, -1.88], ["N", -0.48, 1.6, 1.12], ["N", -0.48, -1.6, 1.12], ["N", 2.06, 0.0, 0.11], ["N", -3.0, 0.0, 0.12], ["Al", -2.51, 0.0, -1.75], ["Al", -2.41, -1.57, 1.07], ["Al", -2.41, 1.57, 1.07], ["Al", 0.14, -1.6, -2.64], ["Al", 0.14, 1.6, -2.64], ["Al", 0.13, -3.14, 0.12], ["Al", 0.13, 3.14, 0.12], ["Al", 2.66, 0.0, -1.73], ["Al", 2.62, 1.58, 1.07], ["Al", 2.62, -1.58, 1.07], ["Al", 0.15, 1.56, 2.89]], "0": [["N", -0.7, 0.03, -1.89], ["N", 2.04, 0.02, 0.14], ["N", -0.6, -1.64, 1.15], ["N", -0.6, 1.68, 1.14], ["Al", 0.02, -1.56, -2.58], ["Al", 0.02, 1.61, -2.59], ["Al", 2.57, 0.02, -1.7], ["Al", 0.02, -3.1, 0.15], ["Al", -2.6, 0.02, -1.72], ["N", -3.12, 0.02, 0.14], ["Al", -2.49, -1.55, 1.08], ["Al", -2.49, 1.59, 1.08], ["Al", 0.02, 3.14, 0.15], ["Al", 2.53, -1.57, 1.08], ["Al", 2.52, 1.6, 1.08], ["Al", 0.03, -1.55, 2.89]], "-1": [["N", 2.08, 0.0, 0.08], ["N", -0.98, 0.0, -1.89], ["N", -0.88, 1.65, 1.08], ["N", -0.88, -1.65, 1.08], ["Al", 2.36, 0.0, -1.76], ["Al", 2.34, 1.58, 1.02], ["Al", 2.34, -1.58, 1.02], ["Al", -0.22, -1.54, -2.6], ["Al", -0.22, 1.54, -2.6], ["Al", -0.21, -3.09, 0.1], ["Al", -0.21, 3.09, 0.1], ["Al", -0.21, 1.56, 2.8], ["Al", -0.21, -1.56, 2.8], ["Al", -2.73, -1.55, 1.01], ["Al", -2.73, 1.55, 1.01], ["Al", -2.83, 0.0, -1.73]], "-2": [["N", 2.02, 0.0, -0.04], ["N", -1.21, 1.61, 0.98], ["N", -1.21, -1.61, 0.98], ["N", -1.28, 0.0, -1.88], ["Al", 2.03, 1.58, 0.94], ["Al", 2.03, -1.58, 0.94], ["Al", 2.07, 0.0, -1.88], ["Al", -0.51, -1.51, -2.63], ["Al", -0.51, 1.51, -2.63], ["Al", -0.51, -3.04, 0.03], ["Al", -0.51, 3.04, 0.03], ["Al", -0.5, 1.54, 2.68], ["Al", -0.5, -1.54, 2.68], ["N", 1.42, -1.58, -2.76], ["N", 1.42, 1.58, -2.76], ["N", 1.46, -3.19, 0.02]]}}}, "notes": {"on all the methods": ["Charges from +4 to −4 were calculated, in a supercell of 64 atoms whose images lie 9.8 Å apart. There, at one mean-value k-point, away from Γ, VASP relaxed 106 defect structures with PBEsol, and then, with r²SCAN, the best at each charge that the defect held. A relaxation stops, often at its first step in the second functional, once it is predicted to gain under 4 meV more in the first or 8 meV in the second (16 after its first step), and that gain is counted. One that runs out of steps may have up to 50 meV left. The size correction (after Kumagai and Oba) uses a static permittivity of 8.3 to 9.5 by axis. Of the structures in PBEsol, 44 began from random distortions, at charges of +3, +2, +1, 0, −1, −2 and −3. Where PBEsol left other forms near the best there, the lowest few were relaxed in r²SCAN too. Last, five in PBEsol began from the best structure of a nearby charge. That stage found no clearly lower state that is counted.", "An electron that might trap itself beside it wasn't sought.", "Only the nearest neighbours are listed, so longer bonds may be left out.", "Every value leaves out spin–orbit coupling, which in r²SCAN hardly changes the host's gap. It is strong in the 5d shell of Ir, so any level or spin that involves that shell is less sure.", "The host was relaxed with its symmetry kept. On a coarser k-mesh that both codes took, VASP's gap with the supercell's PAW files differs from our DFT code's in HSE06 by −0.011 eV (−0.2%), and in DD-RSH-CAM by −0.041 eV (−0.8%). The conduction-band bottom is set by our DFT code's gap, so depths below it from VASP's cells would change by as much against VASP's own.", "DD-RSH-CAM's share of exact exchange comes from the electronic permittivity in r²SCAN, and wasn't made self-consistent. Fitted to the screening in the random-phase approximation on r²SCAN's bands, its inverse range is 1.43 Å⁻¹.", "The search can still miss a lower structure. In 91 settled defects of a random sample, twelve further random starting structures at each charge that they held lowered the least energy at some Fermi level by over 0.1 eV in 11, in r²SCAN's first supercell. The median of those falls was 0.4 eV (17% of the gap), and the largest 1.9 eV. Counting unstable charges too, 27 of 424 states fell by over 0.1 eV. This record's values include no such further random structures.", "To scale any error here, 0.1 eV is 2.2% of this crystal's gap in HSE06. The tests and other runs of ours that the methods' notes cite mostly used earlier builds of the programs."], "on r²SCAN": ["Aligned by the mean electrostatic potential, HSE06's valence-band top lies 0.63 eV below r²SCAN's, and its conduction-band bottom 0.09 eV above r²SCAN's, whose gap is 3.81 eV with the supercell's settings. Unless it is said below, a deep level stays put while those edges move, so its depth changes by that edge's shift.", "With r²SCAN, VASP also relaxed the states that are stable or nearly so in a larger supercell, of 128 atoms whose images lie 12.0 Å apart, and corrected them likewise. That changed their energies by +0.01 eV at +3, +0.03 eV at +2, +0.07 eV at +1, +0.02 eV at 0, +0.04 eV at −1 and +0.08 eV at −2. The results include those changes, while the structures and the relaxation that follows a capture are the first cell's. Any other charge takes the change of the nearest one that was repeated. Counting from the valence-band top, the first cell alone gave (+2/+1) at 1.68 eV; (+1/0) at 2.49 eV; (0/−1) at 3.08 eV; (−1/−2) at 4.06 eV.", "At a charge of 0, with two unpaired electrons and 70% of the atoms' spin on one Ir, it has 4 N at 2.02 to 2.12 Å, where In had 4 N at 2.08 to 2.11 Å. At a charge of −1, with three unpaired electrons and 73% of the atoms' spin on one Ir, it has 4 N at 2.08 to 2.16 Å, where In had 4 N at 2.08 to 2.11 Å. At a charge of +1, with one unpaired electron and 68% of the atoms' spin on one Ir, it has 4 N at 1.97 to 2.06 Å, where In had 4 N at 2.08 to 2.11 Å. At a charge of +2, it has 4 N at 1.93 to 2.01 Å, where In had 4 N at 2.08 to 2.11 Å. At a charge of −2, with two unpaired electrons and 72% of the atoms' spin on one Ir, it has 4 N at 2.02 to 2.27 Å, where In had 4 N at 2.08 to 2.11 Å, and lies 0.5 Å off the site.", "By these energies the crystal can't form from N₂ at 1000 K and 1 bar (−1.03 eV for N), so, of the growths that its competing phases allow, the one that needs the least of that gas is taken, whether or not it is the best. These energies put the crystal 45 meV per atom above its competing phases of other formulas, so it is taken as level with them, which narrows the chemical potentials' range or fixes them.", "Of that relaxation, 0.22 eV is the correction for the cell's size, mostly for the ions' polarisation beyond it. The motion and its forces are only those within the cell. By the forces that set off that motion, the phonons' mean energy is 78 meV, and so the Huang–Rhys factor is 8.1. That makes the band 0.52 eV wide at half its height in the cold, and 0.55 eV at 300 K. The two states' parabolas cross 1.3 eV up, which is the classical barrier to capture without light. Any error in HSE06's gap passes into these energies. Stiff modes rule the phonons' mean energy, so the Huang–Rhys factor is a lower bound. This isn't the light of a transition within Ir's own d or f shells, which wasn't calculated. In our tests of an earlier version of this method in GaN, emission peaks were 0.15 to 0.9 eV too low, or 4 to 26% of its gap.", "Where Ir has a partly filled d or f shell, its levels are less sure, since r²SCAN misplaces such a shell.", "With the Fermi level at the valence-band top, the formation energy is 22.79 eV at a charge of −4. By these runs that charge is never stable, and in a larger cell the defect may not keep it.", "The size correction reaches 3.4 eV in the first supercell, so the energy at a charge of +4, +3 and −3 is less sure. HSE06 often makes so wide a gap too narrow, by a few tenths of an eV or, in the widest, by over 2 eV, so levels may lie further from one edge or both than is given, and one just inside the true gap may be missed. The edges' error also passes into the formation energies of charged states, and of those with a shallow or localised carrier.", "The chemical potentials rest on energies at 0 K in r²SCAN, by our DFT code, of the elements, the host and any competing phases, each relaxed within its symmetry and searched for lower magnetic states in small cells. Those phases were picked from lists of known and predicted crystals by earlier calculations and learned potentials' estimates, so one may have been missed. Unmeasured cells that seem to be only the host with a little of the guest weren't counted.", "The potentials depend on a compound of which our lists have no measured structure. If it isn't really so stable, the defect would usually cost less."], "on HSE06": ["Our DFT code then relaxed the perfect cell and eleven of the defect's structures in HSE06, on the same lattice. The perfect cell's atoms moved by up to 0.01 Å, which gained 0.01 eV, and the defect's structures were given the same moves beforehand. The valence-band top and the gap of 4.54 eV are HSE06's by our DFT code for the crystal's own cell, whose atoms were relaxed likewise, but on a k-mesh and with its symmetry kept. That widened the gap by 0.01 eV.", "At each structure's end our DFT code searched for a lower electronic state, with the net spin free. The atoms were held in that search, so it can miss a state that is lower only once they have moved. For the states that count it found none more than 0.03 eV lower.", "With r²SCAN, VASP also relaxed the states that are stable or nearly so in a larger supercell, of 128 atoms whose images lie 12.0 Å apart, and corrected them likewise. That changed their energies by +0.01 eV at +3, +0.03 eV at +2, +0.07 eV at +1, +0.02 eV at 0, +0.04 eV at −1 and +0.08 eV at −2. HSE06 wasn't run in that cell, and its energies at those charges are given the same changes. Any other charge takes the change of the nearest one that was repeated.", "At a charge of 0, with two unpaired electrons and 58% of the atoms' spin on one Ir, it has 4 N at 2.00 to 2.09 Å, where In had 4 N at 2.07 to 2.10 Å. At a charge of +1, with one unpaired electron and 56% of the atoms' spin on one Ir, it has 4 N at 1.95 to 2.03 Å, where In had 4 N at 2.07 to 2.10 Å. At a charge of −1, with three unpaired electrons and 61% of the atoms' spin on one Ir, it has 4 N at 2.07 to 2.14 Å, where In had 4 N at 2.07 to 2.10 Å. At a charge of +2, it has 4 N at 1.90 to 1.99 Å, where In had 4 N at 2.07 to 2.10 Å. At a charge of −2, with two unpaired electrons and 62% of the atoms' spin on one Ir, it has 4 N at 2.01 to 2.25 Å, where In had 4 N at 2.07 to 2.10 Å, and lies 0.5 Å off the site.", "The defect's own relaxation in HSE06 gained 0.10 eV at +4, 0.05 eV at +3, 0.03 eV at +2, 0.02 eV at +1, 0.02 eV at 0, 0.01 eV at −1, 0.01 eV at −2, 0.01 eV at −3 and 0.13 eV at −4.", "Of that relaxation, 0.21 eV is the correction for the cell's size, mostly for the ions' polarisation beyond it. The motion and its forces are only those within the cell. By the forces that set off that motion, the phonons' mean energy is 78 meV, and so the Huang–Rhys factor is 7.4. That makes the band 0.50 eV wide at half its height in the cold, and 0.53 eV at 300 K. The two states' parabolas cross 1.3 eV up, which is the classical barrier to capture without light. Any error in HSE06's gap passes into these energies. Stiff modes rule the phonons' mean energy, so the Huang–Rhys factor is a lower bound. This isn't the light of a transition within Ir's own d or f shells, which wasn't calculated. This hybrid's light, as it's calculated here, wasn't checked against measurement.", "Where Ir has a partly filled d or f shell, its levels are less sure, since its starting structures and spins come from semilocal functionals, and a hybrid too can misplace such a shell.", "HSE06 often makes so wide a gap too narrow, by a few tenths of an eV or, in the widest, by over 2 eV, so levels may lie further from one edge or both than is given, and one just inside the true gap may be missed."], "on DD-RSH-CAM": ["Our DFT code then relaxed the perfect cell and eleven of the defect's structures in DD-RSH-CAM, on the same lattice. The perfect cell's atoms moved by up to 0.01 Å, which gained 0.01 eV, and the defect's structures were given the same moves beforehand. The valence-band top and the gap of 5.22 eV are DD-RSH-CAM's by our DFT code for the crystal's own cell, whose atoms were relaxed likewise, but on a k-mesh and with its symmetry kept. That widened the gap by 0.01 eV. DD-RSH-CAM's share of exact exchange falls from 100% at short range to 22% at long range, which is the inverse of the crystal's electronic permittivity, and is half way between at 0.3 Å.", "At each structure's end our DFT code searched for a lower electronic state, with the net spin free. The atoms were held in that search, so it can miss a state that is lower only once they have moved. For the states that count it found none more than 0.03 eV lower.", "With r²SCAN, VASP also relaxed the states that are stable or nearly so in a larger supercell, of 128 atoms whose images lie 12.0 Å apart, and corrected them likewise. That changed their energies by +0.01 eV at +3, +0.03 eV at +2, +0.07 eV at +1, +0.02 eV at 0, +0.04 eV at −1 and +0.08 eV at −2. DD-RSH-CAM wasn't run in that cell, and its energies at those charges are given the same changes. Any other charge takes the change of the nearest one that was repeated.", "As the Fermi level rises through the gap, the defect's charge goes from +2 to +1, then 0, then −1, then −2. (+2/+1) lies 2.04 eV above the valence-band top and 3.18 eV below the conduction-band bottom. (+1/0) lies 2.72 eV above the valence-band top and 2.50 eV below the conduction-band bottom. (0/−1) lies 3.39 eV above the valence-band top and 1.83 eV below the conduction-band bottom. (−1/−2) lies 4.82 eV above the valence-band top and 0.40 eV below the conduction-band bottom.", "That puts (+2/+1) 2.82 eV, (+1/0) 2.09 eV, (0/−1) 1.43 eV and (−1/−2) 0.43 eV below HSE06's conduction-band bottom.", "At a charge of 0, with two unpaired electrons and 62% of the atoms' spin on one Ir, it has 4 N at 2.02 to 2.10 Å, where In had 4 N at 2.07 to 2.11 Å. At a charge of +1, with one unpaired electron and 59% of the atoms' spin on one Ir, it has 4 N at 1.96 to 2.02 Å, where In had 4 N at 2.07 to 2.11 Å. At a charge of −1, with three unpaired electrons and 65% of the atoms' spin on one Ir, it has 4 N at 2.10 to 2.14 Å, where In had 4 N at 2.07 to 2.11 Å. At a charge of +2, it has 4 N at 1.90 to 1.98 Å, where In had 4 N at 2.07 to 2.11 Å. At a charge of −2, with two unpaired electrons and 67% of the atoms' spin on one Ir, it has 4 N at 2.01 to 2.27 Å, where In had 4 N at 2.07 to 2.11 Å, and lies 0.5 Å off the site.", "The defect's own relaxation in DD-RSH-CAM gained 0.18 eV at +4, 0.09 eV at +3, 0.05 eV at +2, 0.03 eV at +1, 0.03 eV at 0, 0.03 eV at −1, 0.03 eV at −2, 0.02 eV at −3 and 0.22 eV at −4.", "At a charge of 0 the defect can capture a hole from the valence-band top, which frees 2.72 eV. The atoms then move, by 1.5 amu^½ Å in mass-weighted distance, and give 0.68 eV to phonons, so the emission peaks at 2.03 eV. Of that relaxation, 0.23 eV is the correction for the cell's size, mostly for the ions' polarisation beyond it. The motion and its forces are only those within the cell. By the forces that set off that motion, the phonons' mean energy is 81 meV, and so the Huang–Rhys factor is 8.4. That makes the band 0.55 eV wide at half its height in the cold, and 0.58 eV at 300 K. The two states' parabolas cross 1.5 eV up, which is the classical barrier to capture without light. Any error in DD-RSH-CAM's gap passes into these energies. Stiff modes rule the phonons' mean energy, so the Huang–Rhys factor is a lower bound. This isn't the light of a transition within Ir's own d or f shells, which wasn't calculated. This hybrid's light, as it's calculated here, wasn't checked against measurement.", "Where Ir has a partly filled d or f shell, its levels are less sure, since its starting structures and spins come from semilocal functionals, and a hybrid too can misplace such a shell."]}, "run_times": ["HSE06 single point, with a search for lower states, in our DFT code, 2 runs (64 atoms): 89 to 433 s each on 8 vCPUs (AMD EPYC).", "HSE06 relaxation, with a search for lower states, in our DFT code, 12 runs (64 atoms): 68 to 1,137 s each on 8 vCPUs (AMD EPYC, Intel Xeon).", "HSE06 band edges of the host in our DFT code (16 atoms): 20 s on 16 vCPUs (AMD EPYC).", "HSE06 relaxation of the host's own cell in our DFT code (16 atoms): 82 s on 8 vCPUs (Intel Xeon).", "HSE06 band edges of the host in our DFT code (16 atoms): 69 s on 8 vCPUs (Intel Xeon).", "DD-RSH-CAM single point, with a search for lower states, in our DFT code, 2 runs (64 atoms): 201 to 755 s each on 8 vCPUs (AMD EPYC).", "DD-RSH-CAM relaxation, with a search for lower states, in our DFT code, 12 runs (64 atoms): 85 to 1,890 s each on 8 vCPUs (AMD EPYC, Intel Xeon).", "DD-RSH-CAM band edges of the host in our DFT code (16 atoms): 29 s on 16 vCPUs (AMD EPYC).", "DD-RSH-CAM relaxation of the host's own cell in our DFT code (16 atoms): 123 s on 8 vCPUs (Intel Xeon).", "DD-RSH-CAM band edges of the host in our DFT code (16 atoms): 55 s on 8 vCPUs (Intel Xeon).", "HSE06 single point of a reference in our DFT code, 2 runs (1 atoms): 24 to 52 s each on 8 vCPUs (AMD EPYC).", "r²SCAN single point, with a search for lower states, in our DFT code, 6 runs (64 atoms): 43 to 165 s each on 8 vCPUs (AMD EPYC, Intel Xeon).", "r²SCAN single point of a reference in our DFT code, 2 runs (1 atoms): 4 to 5 s each on 8 vCPUs (AMD EPYC).", "G₀W₀ of the host in our DFT code (16 atoms): 15 s on 16 vCPUs (AMD EPYC).", "G₀W₀ of a doped supercell in our DFT code (64 atoms): 31 s on 16 vCPUs (AMD EPYC)."]}